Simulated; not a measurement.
{"title": "On bare bixbyite Y₂O₃(111), one Y atom takes 3 CH₃COO", "sort": "removal by an acid", "process": "A model of a step in thermal atomic layer etching. Materials and reagents are varied systematically, so this pair needn't be a known or workable etch.", "surface": "bare bixbyite Y₂O₃(111). The reacting atom is one of the top Y atoms, chosen for its low coordination. It starts with 5 O as neighbours.", "notation": "Each energy is that of its equation's right side less the left, so it's negative where energy is released. What isn't in square brackets is a gas.", "series": [{"series": "On oxides, a metal atom takes 3 CH₃COO", "what_changes": "the surface", "here": "bare bixbyite Y₂O₃(111)"}, {"series": "On the (111) face of a bixbyite oxide, a metal atom takes 3 CH₃COO", "what_changes": "the compound", "here": "Y₂O₃"}, {"series": "On bare bixbyite Y₂O₃(111), one Y atom takes 3 of an anionic ligand", "what_changes": "the ligand", "here": "CH₃COO"}, {"series": "On bare bixbyite Y₂O₃(111), one Y atom takes one CH₃COO after another", "what_changes": "their number", "here": 3}, {"series": "On oxides, a metal atom takes as many CH₃COO as its valence", "what_changes": "the surface", "here": "bare bixbyite Y₂O₃(111)"}], "method": {"slab": "The slab was cut from the bulk crystal, with 3 trilayers, of which the lowest is held. Its back is bare and relaxed. For this record DFT relaxed all but the 40 held atoms of the slab's 120 (Y₄₈O₇₂), in a periodic cell of 14.97 by 14.97 Å at 120° (1.94 nm²) that is 27.5 Å high.", "dft": "Plane-wave PAW DFT in our DFT code, with a cutoff of 570 eV (around which the plane waves fade out), the Γ point alone, Gaussian smearing of 0.02 eV and a dipole correction. Each gas is one molecule in a box, at the same cutoff. Structures were converged on r²SCAN+rVV10's own forces, to 0.03 eV/Å unless a doubt says otherwise, by our optimiser, in which a learned potential only chooses the next point. Each energy is then a single point with a search for lower electronic states, magnetic ones included. The values in HSE06-D3(BJ), rev-vdW-DF2, RPBE and ωB97M-V are such single points on r²SCAN+rVV10's structures, and not those methods' own minima or saddles. RPBE has no dispersion term, so can put a state that dispersion binds, as it does a large adsorbed molecule, far too high.", "search": "Each changed surface was searched with the potential PET-MAD-S 1.6, learned from r²SCAN without spin, with D3(BJ) added, in 480 to 672 relaxations from random starts, short hot dynamics, ligands placed anew, hops of anions and hops of protons. Only forms in which every ligand is whole and bonded to the reacting atom, and no other metal atom has moved by over 1.6 Å, were counted. Those counts include a deeper search, from new starts and with more moves of anions, for the surface with 2 CH₃COO on its Y atom and 2 H on its O atoms, the surface with 3 CH₃COO on its Y atom and 3 H on its O atoms and the surface without its Y atom and with 3 H in its place. For the surface with 2 CH₃COO on its Y atom and 2 H on its O atoms, DFT also relaxed a form that was found from another start. The vacancy was also searched without the limit on moves, which gained 0.1 eV at most. More starts were then made from these states' forms and their relatives' (with other ligands, or more or fewer, on this slab or a like one), and most were first relaxed and ranked with a second learned potential. Such a start led DFT to the given form of [the surface with 3 CH₃COO on its Y atom and 3 H on its O atoms]. This record's counts and times leave out that ranking, and the starts that weren't kept. Molecules' shapes and spins were searched with the learned potential OrbMol-v2. DFT relaxed the lowest one or few of each, and its own lowest is given. A lower form may exist.", "crystal": "The bulk crystal is Y₂O₃ in the space group Ia-3, relaxed in r²SCAN+rVV10, with a 3×3×3 mesh of k-points."}, "known_errors": ["This sort missed our check against whether acetylacetone etches oxide powders continuously, a little or not at all, which tests only an order. Over 9 cases, the energy of an atom's whole removal from one flat face in r²SCAN+rVV10 put 7 of 20 like pairs (35%) in the measured order, where the mark was 75% and chance gives 50%. So these energies alone don't tell which oxides an acid etches. No other acid was tested. Split afterwards, 4 of 6 pairs of one valence were right, but only 3 of the other 14. The likely reason is that these energies lack the entropy of the gas that is used up, and so favour a metal that takes more ligands.", "A search with twice the effort and another seed led DFT to a form of one of the changed surfaces over 0.1 eV lower in 11 of 46 repeated cases (by up to 1.33 eV). Those repeats were made without any deeper search. On halides, slabs with 1.5 to 2.1 times the atoms changed 12 cases' energies by 0.076 eV on average (2.1% of their mean size), and by at most 0.22. VASP, on the same structures and where it found the same total moments, changed 26 cases' energies by 0.035 eV on average (1.3% of their mean size), and by at most 0.18. A finer k-mesh changed 24 cases' energies by 0.007 eV on average (0.2% of their mean size), and by at most 0.08.", "With two or more ligands on the atom, one search alone can miss a far lower form. ", "Molecules and crystals passed our check of the changes between like cases, against measured or tabulated enthalpies, which include the vibrations that these energies lack. r²SCAN+rVV10's mean errors, with their shares of the enthalpies' mean size, were 0.17 eV (5%) for 19 sublimations of halides, 0.10 eV (9%) for 13 gaseous dimers and adducts, 0.31 eV (33%) for 9 gas reactions that each exchange two to four F for Cl (half of it from InF₃ alone) and 0.33 eV (35%) for 4 reactions that form gaseous acetylacetonates. In the first two groups its values mostly lie above the enthalpies. On r²SCAN+rVV10's structures the four shares were 4, 8, 50 and 52% in HSE06-D3(BJ); 11, 10, 39 and 46% in rev-vdW-DF2; 43, 42, 41 and 53% in RPBE; 4, 5, 35 and 24% in ωB97M-V.", "Energies are electronic ones, extrapolated to no smearing, with no zero-point, thermal or entropy terms and no spin–orbit coupling. They hold for this slab and coverage, and the slab's size wasn't varied for this case.", "These are differences between minima. No barrier was calculated, nor any decomposition of the ligands, and each gas is the one written molecule, though some would condense or form larger ones."], "values": [{"quantity": "energy to take up the last ligand from its acid", "definition": "[the surface with 2 CH₃COO on its Y atom and 2 H on its O atoms] + CH₃COOH → [the surface with 3 CH₃COO on its Y atom and 3 H on its O atoms]", "eV": {"r²SCAN+rVV10": -2.9, "HSE06-D3(BJ)": -2.76, "rev-vdW-DF2": -2.58, "RPBE": -1.55, "ωB97M-V": -3.05}, "agreement": "The 4 methods with dispersion agree on the sign, and span 0.47 eV, or 16% of r²SCAN+rVV10's value. RPBE, without dispersion, has the same sign as r²SCAN+rVV10."}, {"quantity": "energy for the atom to leave with its ligands", "definition": "[the surface with 3 CH₃COO on its Y atom and 3 H on its O atoms] → [the surface without its Y atom and with 3 H in its place] + Y(CH₃COO)₃", "eV": {"r²SCAN+rVV10": 7.03, "HSE06-D3(BJ)": 6.99, "rev-vdW-DF2": 6.3, "RPBE": 3.65, "ωB97M-V": 7.39}, "agreement": "The 4 methods with dispersion agree on the sign, and span 1.09 eV, or 16% of r²SCAN+rVV10's value. RPBE, without dispersion, has the same sign as r²SCAN+rVV10."}, {"quantity": "energy of the whole removal from this site", "definition": "[the starting surface] + 3 CH₃COOH → [the surface without its Y atom and with 3 H in its place] + Y(CH₃COO)₃", "eV": {"r²SCAN+rVV10": -1.03, "HSE06-D3(BJ)": -0.86, "rev-vdW-DF2": -0.9, "RPBE": -1.1, "ωB97M-V": -0.95}, "agreement": "The 4 methods with dispersion agree on the sign, and span 0.17 eV, or 17% of r²SCAN+rVV10's value. RPBE, without dispersion, has the same sign as r²SCAN+rVV10."}, {"quantity": "energy of the whole removal from the bulk crystal", "definition": "[one Y atom's share of the bulk crystal] + 3 CH₃COOH → Y(CH₃COO)₃ + 1.5 H₂O", "eV": {"r²SCAN+rVV10": 0.38, "HSE06-D3(BJ)": 0.54, "rev-vdW-DF2": 0.34, "RPBE": -0.22, "ωB97M-V": 0.42}, "agreement": "The 4 methods with dispersion agree on the sign, and span 0.20 eV, or 53% of r²SCAN+rVV10's value. RPBE, without dispersion, has the opposite sign to r²SCAN+rVV10."}], "notes": ["In the search for the surface with 2 CH₃COO on its Y atom and 2 H on its O atoms, the learned potential met a form 0.65 eV below the given one, in which a ligand was no longer bonded to the reacting atom, and which DFT didn't calculate. That form was passed over, so the state may be metastable.", "With 2 CH₃COO, 1 of the surface's own O has changed site. That state's energy includes this, on which the methods can differ much.", "In the search for the surface with 3 CH₃COO on its Y atom and 3 H on its O atoms, the learned potential met a form 0.20 eV below the given one, in which a ligand was no longer bonded to the reacting atom, and which DFT didn't calculate. That form was passed over, so the state may be metastable.", "With 3 CH₃COO, 2 of the surface's own O have changed site. That state's energy includes this, on which the methods can differ much."], "states": {"about": "All of these are r²SCAN+rVV10's, unless a key names another method. An atom's number is its place in the cell, and a bonded neighbour is any atom within about 1.3 times the sum of the covalent radii. A slab's gap and edges are those of the whole thin slab at its k-points, surface states and underside included, so they aren't the material's own. Where a molecule has no bound empty level, its LUMO is a state of its box. The dipole is the whole cell's, and is positive where its positive end is on top. Numbers differ from state to state. Positions are those of the reacting atom, its ligands and their bonded neighbours, or of the atoms around a vacancy, with the vacuum along +z.", "each": [{"state": "the starting surface", "formula": "Y₄₈O₇₂", "bonded_neighbours_Å": {"Y106": "O115 2.18, O80 2.20, O111 2.24, O109 2.24, O88 2.40"}, "bonds_that_tie_it_to_the_surface_Å": {"Y106": [2.18, 2.2, 2.24, 2.24, 2.4]}, "bader_charges_e": {"Y106": 2.19}, "gap_eV": {"r²SCAN+rVV10": 3.51, "HSE06-D3(BJ)": 4.38}, "band_edges_from_the_vacuum_eV": {"r²SCAN+rVV10": {"highest_filled": -5.7, "lowest_empty": -2.19}, "HSE06-D3(BJ)": {"highest_filled": -6.37, "lowest_empty": -1.99}}, "dipole_e_Å": 0.0, "positions_Å": "O80 9.28 3.36 11.06; O88 9.46 0.75 12.39; Y106 9.36 3.00 13.22; O109 7.29 2.23 13.59; O111 9.39 5.20 13.59; O115 11.37 2.33 13.72"}, {"state": "the surface with 2 CH₃COO on its Y atom and 2 H on its O atoms", "formula": "Y₄₈C₄H₈O₇₆", "other_starts_relaxed_by_dft_lie_higher_by_eV": [0.2, 0.32, 0.33], "bonded_neighbours_Å": {"Y106": "O109 2.12, O88 2.18, O80 2.20, O115 2.38, O133 2.44, O123 2.50", "H121": "O115 0.96", "H122": "O111 0.96"}, "bonds_that_tie_it_to_the_surface_Å": {"Y106": [2.12, 2.18, 2.2, 2.38]}, "ligands'_bonds_to_metal_atoms_Å": ["CH₃COO: O123–Y106 2.50, O126–Y99 2.52, O126–Y103 2.75", "CH₃COO: O130–Y101 2.45, O133–Y104 2.45, O133–Y106 2.44"], "rise_from_its_starting_place_Å": 0.04, "bader_charges_e": {"Y106": 2.21, "O123": -1.3, "O126": -1.34, "O130": -1.27, "O133": -1.36, "sum over the ligands": -1.7}, "gap_eV": {"r²SCAN+rVV10": 3.56, "HSE06-D3(BJ)": 4.43}, "dipole_e_Å": 0.37}, {"state": "the surface with 3 CH₃COO on its Y atom and 3 H on its O atoms", "formula": "Y₄₈C₆H₁₂O₇₈", "other_starts_relaxed_by_dft_lie_higher_by_eV": [0.35, 0.35, 0.59, 1.38], "bonded_neighbours_Å": {"Y106": "O109 2.09, O88 2.20, O80 2.21, O141 2.41, O127 2.42, O134 2.45", "H121": "O115 0.96", "H122": "O118 0.96", "H123": "O111 0.96"}, "bonds_that_tie_it_to_the_surface_Å": {"Y106": [2.09, 2.2, 2.21]}, "ligands'_bonds_to_metal_atoms_Å": ["CH₃COO: O124–Y99 2.40, O127–Y106 2.42", "CH₃COO: O131–Y103 2.44, O134–Y98 2.45, O134–Y103 2.57, O134–Y106 2.45", "CH₃COO: O138–Y101 2.45, O141–Y104 2.43, O141–Y106 2.41"], "rise_from_its_starting_place_Å": 0.06, "bader_charges_e": {"Y106": 2.21, "O124": -1.34, "O127": -1.31, "O131": -1.28, "O134": -1.35, "O138": -1.27, "O141": -1.36, "sum over the ligands": -2.52}, "gap_eV": {"r²SCAN+rVV10": 3.57, "HSE06-D3(BJ)": 4.43}, "band_edges_from_the_vacuum_eV": {"r²SCAN+rVV10": {"highest_filled": -5.15, "lowest_empty": -1.58}, "HSE06-D3(BJ)": {"highest_filled": -5.81, "lowest_empty": -1.38}}, "dipole_e_Å": 0.59, "positions_Å": "O80 9.26 3.46 11.17; O88 9.59 0.87 12.38; Y98 13.42 3.15 12.87; Y99 7.40 -0.09 13.10; Y101 11.43 6.74 13.18; Y103 11.43 0.06 13.25; Y104 7.51 6.65 13.19; Y106 9.14 2.82 13.28; O109 7.16 2.15 13.39; O111 11.26 8.91 14.32; O115 1.79 5.24 14.35; O118 13.22 -1.18 14.21; H121 1.70 5.33 15.30; H122 13.23 -1.13 15.17; H123 11.33 8.82 15.27; O124 8.92 -0.25 14.95; C125 9.03 0.68 15.81; C126 9.06 0.27 17.26; O127 9.10 1.89 15.52; H128 9.83 -0.49 17.40; H129 9.25 1.12 17.91; H130 8.11 -0.19 17.52; O131 11.81 0.84 15.53; C132 11.78 2.06 15.29; C133 12.16 3.08 16.31; O134 11.42 2.48 14.10; H135 11.26 3.30 16.89; H136 12.91 2.68 16.98; H137 12.49 4.00 15.83; O138 10.53 6.20 15.39; C139 9.53 5.47 15.32; C140 8.77 5.04 16.53; O141 9.08 5.06 14.15; H142 7.72 5.35 16.42; H143 8.76 3.94 16.57; H144 9.20 5.45 17.43"}, {"state": "CH₃COOH", "formula": "C₂H₄O₂", "bonded_neighbours_Å": {"H1": "O2 0.97"}, "bader_charges_e": {"H1": 0.59, "O5": -1.23}}, {"state": "the surface without its Y atom and with 3 H in its place", "formula": "Y₄₇H₃O₇₂", "other_starts_relaxed_by_dft_lie_higher_by_eV": [0.07, 0.17], "bonded_neighbours_Å": {"H120": "O108 0.97", "H121": "O110 0.96", "H122": "O114 0.96", "O80": "Y60 2.18, Y53 2.19, Y68 2.25", "O108": "H120 0.97, Y106 2.28, Y99 2.29", "O88": "Y99 2.20, Y68 2.22, Y103 2.22", "O114": "H122 0.96, Y103 2.25, Y98 2.29", "O110": "H121 0.96, Y104 2.28, Y101 2.30"}, "gap_eV": {"r²SCAN+rVV10": 3.47, "HSE06-D3(BJ)": 4.33}, "dipole_e_Å": 0.17, "positions_Å": "O80 9.27 3.40 10.96; O88 9.50 0.53 12.39; O108 7.21 2.18 13.59; O110 9.44 5.61 14.13; O114 11.70 2.14 14.16; H120 8.04 2.54 13.25; H121 9.41 4.77 14.59; H122 11.26 2.61 14.87"}, {"state": "Y(CH₃COO)₃", "formula": "YC₆H₉O₆", "bonded_neighbours_Å": {"Y1": "O2 2.28, O16 2.28, O9 2.28, O12 2.29, O5 2.29, O19 2.29, C3 2.64, C10 2.64, C17 2.64"}, "bader_charges_e": {"Y1": 2.3, "O2": -1.28, "O5": -1.27, "O9": -1.28, "O12": -1.27, "O16": -1.28, "O19": -1.27}, "homo_lumo_gap_eV": {"r²SCAN+rVV10": 5.81, "HSE06-D3(BJ)": 7.14}, "positions_Å": "Y1 10.51 7.76 9.17; O2 12.39 6.64 8.52; C3 12.74 7.60 7.76; C4 14.01 7.50 6.98; O5 12.02 8.64 7.68; H6 14.11 8.32 6.29; H7 14.04 6.54 6.46; H8 14.85 7.50 7.68; O9 8.90 6.47 8.21; C10 8.17 7.49 7.98; C11 6.84 7.32 7.33; O12 8.58 8.65 8.32; H13 6.90 6.58 6.53; H14 6.15 6.92 8.08; H15 6.46 8.27 6.97; O16 10.36 7.09 11.34; C17 10.63 8.26 11.76; C18 10.69 8.52 13.23; O19 10.85 9.19 10.92; H20 11.34 7.78 13.70; H21 9.69 8.38 13.65; H22 11.04 9.53 13.43"}, {"state": "H₂O", "formula": "H₂O", "bonded_neighbours_Å": {"H1": "O2 0.96"}, "bader_charges_e": {"H1": 0.57, "O2": -1.14}}]}, "run_times": ["r²SCAN+rVV10 relaxation in our DFT code, with the learned potential PET-MAD choosing the steps, 20 runs (120 to 144 atoms): 65 to 694 s each on 16 vCPUs (AMD EPYC, AMD EPYC 9755, Intel Xeon).", "r²SCAN+rVV10 single point in our DFT code, with a search for lower electronic states, 20 runs (120 to 144 atoms): 119 to 463 s each on 16 vCPUs (AMD EPYC, AMD EPYC 9755, Intel Xeon).", "search for low forms with the learned potential PET-MAD and D3(BJ), 9 runs (122 to 144 atoms): 1,573 to 8,104 s each on 16 vCPUs (AMD EPYC, Intel Xeon).", "search for low forms with the learned potential PET-MAD and D3(BJ) (120 atoms): 2,345 s on 32 vCPUs (AMD EPYC).", "rev-vdW-DF2 single point in our DFT code, with a search for lower electronic states, 5 runs (120 to 144 atoms): 70 to 176 s each on 16 vCPUs (AMD EPYC, AMD EPYC 9755).", "RPBE single point in our DFT code, with a search for lower electronic states, 5 runs (120 to 144 atoms): 60 to 137 s each on 16 vCPUs (AMD EPYC, AMD EPYC 9755, Intel Xeon).", "HSE06-D3(BJ) single point in our DFT code, with a search for lower electronic states, 3 runs (120 to 122 atoms): 18 to 21 s each on one H200.", "ωB97M-V single point in our DFT code, with a search for lower electronic states, 2 runs (120 to 122 atoms): 44 to 51 s each on one H200.", "HSE06-D3(BJ) single point in our DFT code, with a search for lower electronic states, 2 runs (136 to 144 atoms): 25 to 35 s each on one H100.", "ωB97M-V single point in our DFT code, with a search for lower electronic states, 3 runs (122 to 144 atoms): 59 to 78 s each on one H100.", "search for a molecule's low forms with the learned potential OrbMol-v2, 3 runs (3 to 22 atoms): 8 to 85 s each on 8 vCPUs (AMD EPYC, Intel Xeon).", "r²SCAN+rVV10 relaxation of a molecule in our DFT code, with the learned potential OrbMol-v2 choosing the steps, 3 runs (3 to 22 atoms): 14 to 47 s each on 16 vCPUs (AMD EPYC, Intel Xeon).", "r²SCAN+rVV10 single point of a molecule in our DFT code, with a search for lower electronic states, 2 runs (3 to 8 atoms): 32 to 40 s each on 8 vCPUs (AMD EPYC).", "rev-vdW-DF2 single point of a molecule in our DFT code, with a search for lower electronic states, 2 runs (3 to 8 atoms): 18 to 25 s each on 8 vCPUs (AMD EPYC).", "RPBE single point of a molecule in our DFT code, with a search for lower electronic states, 2 runs (3 to 8 atoms): 11 to 12 s each on 8 vCPUs (AMD EPYC).", "HSE06-D3(BJ) single point of a molecule in our DFT code, with a search for lower electronic states, 2 runs (3 to 8 atoms): 20 to 28 s each on 8 vCPUs (AMD EPYC).", "ωB97M-V single point of a molecule in our DFT code, with a search for lower electronic states, 2 runs (3 to 8 atoms): 66 to 117 s each on 8 vCPUs (AMD EPYC).", "r²SCAN+rVV10 single point of a molecule in our DFT code, with a search for lower electronic states (22 atoms): 87 s on 16 vCPUs (Intel Xeon).", "rev-vdW-DF2 single point of a molecule in our DFT code, with a search for lower electronic states (22 atoms): 77 s on 16 vCPUs (AMD EPYC 9755).", "RPBE single point of a molecule in our DFT code, with a search for lower electronic states (22 atoms): 32 s on 16 vCPUs (AMD EPYC 9755).", "HSE06-D3(BJ) single point of a molecule in our DFT code, with a search for lower electronic states (22 atoms): 11 s on one H100.", "ωB97M-V single point of a molecule in our DFT code, with a search for lower electronic states (22 atoms): 28 s on one H100.", "r²SCAN+rVV10 single point of the bulk crystal in our DFT code, with a search for lower electronic states (40 atoms): 28 s on 16 vCPUs (AMD EPYC).", "rev-vdW-DF2 single point of the bulk crystal in our DFT code, with a search for lower electronic states (40 atoms): 12 s on 16 vCPUs (AMD EPYC).", "RPBE single point of the bulk crystal in our DFT code, with a search for lower electronic states (40 atoms): 16 s on 16 vCPUs (AMD EPYC).", "HSE06-D3(BJ) single point of the bulk crystal in our DFT code, with a search for lower electronic states (40 atoms): 26 s on one H200.", "ωB97M-V single point of the bulk crystal in our DFT code, with a search for lower electronic states (40 atoms): 66 s on one H200."]}